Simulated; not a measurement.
{"formula": "Sr2Al2Si3", "space_group": "C2/m", "property": "electric field gradients and quadrupole couplings", "method": {"name": "r²SCAN", "program": "dft", "known_error": "In our tests on 74 crystals, 83 quadrupole couplings of various elements lay typically 10% from the measured ones, and within 25% four times in five, though small ones can be far off."}, "notes": ["The gradients are for atoms at rest. Vzz is the tensor's principal value of largest size. A coupling is the size of eQVzz/h, for the isotope's tabulated quadrupole moment Q (Stone, IAEA, INDC(NDS)-0833, 2021). A site's number counts its element's sites in the structure's order."], "caution": "Some of these results are doubtful; see the notes after them.", "values": {"sites": {"Sr1": {"Vzz_1e21_V_per_m2": 2.43, "asymmetry": 0.9, "isotope": "87Sr", "quadrupole_coupling_size_MHz": 17.9, "highest_NQR_line_MHz": 2.78}, "Sr2": {"Vzz_1e21_V_per_m2": -2.05, "asymmetry": 0.76, "isotope": "87Sr", "quadrupole_coupling_size_MHz": 15.1, "highest_NQR_line_MHz": 2.4}, "Al1": {"Vzz_1e21_V_per_m2": 1.04, "asymmetry": 0.6, "Vzz_axis": "towards a neighbouring Si", "isotope": "27Al", "quadrupole_coupling_size_MHz": 3.67, "highest_NQR_line_MHz": 1.04}, "Al2": {"Vzz_1e21_V_per_m2": 1.21, "asymmetry": 0.63, "Vzz_axis": "at 76° to its shortest bond (to Si)", "isotope": "27Al", "quadrupole_coupling_size_MHz": 4.3, "highest_NQR_line_MHz": 1.21}, "Si1": {"Vzz_1e21_V_per_m2": -1.16, "asymmetry": 0.33}, "Si2": {"Vzz_1e21_V_per_m2": 1.07, "asymmetry": 0.83}, "Si3": {"Vzz_1e21_V_per_m2": 1.98, "asymmetry": 0.87}}}, "structure": {"cell": {"a": 16.706, "b": 4.174, "c": 12.089, "beta": 125.46}, "sites": [["Sr", "4i", 0.1185, 0, 0.4591], ["Sr", "4i", 0.2323, 0, 0.8385], ["Al", "4i", 0.0816, 0, 0.1414], ["Al", "4i", 0.4671, 0, 0.1943], ["Si", "4i", 0.1039, 0, 0.9511], ["Si", "4i", 0.3522, 0, 0.715], ["Si", "4i", 0.4371, 0, 0.3857]], "relaxed_in": "r²SCAN", "starting_structure": "a calculated one from the Alexandria database"}, "ground_state": {"method": "r²SCAN", "program": "dft", "energy_above_hull_meV_per_atom": 50, "magnetic_order": "none"}, "notes_on_the_results": {"notes": ["By Löwdin's projections, Al1's p orbital along the axis of Vzz holds 0.62 electrons, and the two across it 0.65 each on average; Al2's p orbital along the axis of Vzz holds 0.61 electrons, and the two across it 0.68 each on average. These counts move charge from anions to cations, so they compare only between sites with like neighbours, and to about 0.03 electron. In our tests an imbalance of under 0.2 electron followed the gradient poorly.", "At Sr1, Sr2, Si1, Si2 and Si3, a coarser mesh of k-points may change the gradient by up to a quarter, or by 0.04 × 10²¹ V/m² where it is small.", "Where the asymmetry is near 1, Vzz's sign and axis say little."]}, "run_times": {"this_property": ["r²SCAN single point with electric field gradients, 2 runs (14 atoms): 9 s (288 k-points) and 17 s (648 k-points) on 16 vCPUs (AMD EPYC).", "r²SCAN single point (14 atoms, 288 k-points): 15 s on 16 vCPUs (AMD EPYC).", "Together these used 11 vCPU-minutes."]}}